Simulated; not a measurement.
{"formula": "FePd3O6", "space_group": "Cmmm", "property": "magnetic ground state among collinear orders", "method": {"name": "r²SCAN+U (U = 2.5 eV on Fe)", "program": "dft", "known_error": "On oxides and halides with a U in our tests, it told rightly whether a magnet has a net moment or is an antiferromagnet in 158 of 184, missed measured ordered moments by 0.3 μB on average, and gave an order to 10 of 11 that really have none. Its competing phases and elements may have used any of our builds. Put on one zero, their energies agreed within 0.13 meV per atom in nine of ten, but about one magnetic run in fifty ended in another state."}, "notes": ["The moments are spins alone, and a site's is that within a sphere whose radius is about 0.4 of its atom's shortest bond.", "In our tests on oxides, the gap in r²SCAN with a U missed measured ones by 0.5 eV on average, and was about as often too wide as too narrow."], "caution": "Some of these results are doubtful; see the notes after them.", "values": {"magnetic_order": "antiferromagnetic", "kind_of_order_is_decided_in_this_method": true, "net_moment_μB_per_formula_unit": 0.0, "site_moments_μB": {"Fe": [3.53, -3.53]}, "list_of_orders": [{"order": "the ground state's order (spins opposed in all of the Fe–Fe pairs at 3.11 Å and all at 6.12 Å)", "energy_meV_per_magnetic_atom": -11.4}, {"order": "spins opposed in all of the Fe–Fe pairs at 3.11 Å and half at 6.12 Å", "energy_meV_per_magnetic_atom": -10.5}, {"order": "spins opposed in all of the Fe–Fe pairs at 3.11 Å and none at 6.12 Å", "energy_meV_per_magnetic_atom": -8.2}, {"order": "spins opposed in half of the Fe–Fe pairs at 3.11 Å and all at 6.12 Å", "energy_meV_per_magnetic_atom": -6.8}, {"order": "parallel spins", "energy_meV_per_magnetic_atom": 0}]}, "structure": {"cell": {"a": 7.118, "b": 9.962, "c": 3.109}, "sites": [["Fe", "2a", 0, 0, 0], ["Pd", "2b", 0.5, 0, 0], ["Pd", "4f", 0.25, 0.25, 0.5], ["O", "4j", 0, 0.1511, 0.5], ["O", "8p", 0.2094, 0.3734, 0]], "relaxed_in": "r²SCAN+U (U = 2.5 eV on Fe)", "starting_structure": "a calculated one from the Alexandria database"}, "ground_state": {"method": "r²SCAN+U", "program": "dft", "energy_above_hull_meV_per_atom": 23}, "notes_on_the_results": {"notes": ["By their coarse meshes of k-points, the list's energies can be several meV off.", "Spins are opposed in all of the Fe–Fe pairs at 3.11 Å.", "This is the lowest state found from nine collinear starts. The list's distances and energies, per Fe, are from rougher runs with fewer k-points, on the structure relaxed from parallel spins. With the two compared states relaxed and with the full k-points, this state lies 11.4 meV per Fe below parallel spins. The list leaves out further states, from −4.9 up.", "The electrons with a U may settle in several states, and this is the lowest that a search found in this cell."]}}